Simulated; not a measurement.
{"formula": "La2InBi", "space_group": "Cmcm", "property": "plasma frequency and Fermi velocity", "method": {"name": "r²SCAN+rVV10", "program": "The DFT code and BoltzTraP2 26.3.1", "known_error": "In our tests on 28 metals, its plasma frequencies missed the measured ones by 13% in the median and were mostly too high, most of all in the magnets Fe and FeSn, at 1.7 and 2.6 times the measured."}, "notes": ["BoltzTraP2 interpolated the bands from 362 irreducible k-points. The sums over the Fermi surface are at 300 K, without spin–orbit coupling. The plasma frequency is Drude's, unscreened. All electrons are taken to have one mean free path λ, which isn't calculated. Correlations that make electrons heavier are left out."], "values": {"plasma_frequency_eV": 1.81, "rms_fermi_velocity_1e5_m_per_s": 3.33, "resistivity_times_mean_free_path_1e-16_ohm_m2": 53.6, "lowest_plasma_frequency_eV": 0.76, "highest_plasma_frequency_eV": 2.19, "resistivity_times_mean_free_path_along_best_axis_1e-16_ohm_m2": 38.2, "resistivity_times_mean_free_path_along_worst_axis_1e-16_ohm_m2": 251}, "structure": {"cell": {"a": 4.777, "b": 25.448, "c": 4.606}, "sites": [["La", "4c", 0, 0.0615, 0.25], ["La", "4c", 0, 0.3173, 0.25], ["In", "4c", 0, 0.462, 0.25], ["Bi", "4c", 0, 0.1884, 0.25]], "relaxed_in": "r²SCAN+rVV10", "starting_structure": "a calculated one from the Alexandria database"}, "ground_state": {"method": "r²SCAN+rVV10", "program": "dft", "energy_above_hull_meV_per_atom": 43, "magnetic_order": "none"}, "notes_on_the_results": {"notes": ["The plasma frequency is 2.19 eV along a, 2.11 along c and 0.76 along b, with a root mean square of 1.81. On their own k-mesh, these sums have 0.40 states per eV and atom at the Fermi level.", "The resistivity times λ is 38.2 × 10⁻¹⁶ Ω m² along c, 38.7 along a and 251 along b, with a harmonic mean of 53.6."]}, "run_times": {"this_property": ["r²SCAN+rVV10 single point with band energies, 5 runs (8 atoms, 168 k-points): from 8 s (bands at 65 k-points) to 26 s (bands at 320 k-points) on 16 vCPUs (AMD EPYC), summing to 95 s.", "BoltzTraP2, band interpolation and Boltzmann transport, 3 runs (8 atoms, 7 bands): from 2 s (65 irreducible k-points) to 3 s (144 irreducible k-points) on 4 vCPUs (AMD EPYC), summing to 7 s.", "Together these used 26 vCPU-minutes."]}}